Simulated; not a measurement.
{"title": "Selective deposition: binding and first reactions of HfCl₄ [hafnium tetrachloride] on bare CoSi₂(111), ending in a Si–Co–Si trilayer", "notation": "A star marks what is bound to the surface.", "series": [{"series": "Selective deposition: HfCl₄ [hafnium tetrachloride] on each surface", "what_changes": "the surface"}, {"series": "Selective deposition: each precursor on bare CoSi₂(111), ending in a Si–Co–Si trilayer", "what_changes": "the precursor"}], "method": {"slab": "The slab was cut from the bulk crystal, with 3 Si–Co–Si trilayers. The lowest is held at the bulk's places. For this record DFT relaxed all but the 27 held atoms of the slab's 81 (Co₂₇Si₅₄), in a periodic cell of 11.26 by 11.26 Å at 120° (1.10 nm²) that is 25 Å high.", "dft": "Plane-wave PAW DFT in our DFT code, with a cutoff of 510 eV (around which the plane waves fade out), a 3×3 mesh of k-points shifted from Γ by 0.5 and 0.5 of a step, Gaussian smearing of 0.2 eV and a dipole correction. Each gas is one molecule in a box, at the same cutoff. Structures were converged on r²SCAN+rVV10's own forces, to 0.03 eV/Å unless a doubt says otherwise, by our optimiser, in which a learned potential only chooses the next point. Each energy is then a single point with a search for lower electronic states, magnetic ones included. The values in optB88-vdW, rev-vdW-DF2 and RPBE are such single points on r²SCAN+rVV10's structures, and not those methods' own minima or saddles. RPBE has no dispersion term, so can put a state that dispersion binds, as it does a large adsorbed molecule, far too high.", "search_for_poses": "Poses of the whole molecule were proposed by the learned potential PET-MAD-S 1.6.0 and another learned potential, from 208 starts and by brief heating. DFT relaxed 6 of the lowest. The bound state is the lowest that stayed whole, of those and of the reactions' own starts, and a lower one may exist.", "search_for_reactions": "The sorts of reaction were chosen by rule, from the molecule's groups and the face's sites. Each was searched with the potential PET-MAD (PET-MAD-S 1.6, learned from r²SCAN without spin), with D3(BJ) added, from many docked starts at a few sites of each kind and from the lowest poses, by climbing from half-made bonds and by driving them. DFT followed the likeliest paths of the likeliest sorts, going by their tops and by how firmly their products are held. A product is its own path's, and a lower one may lie at another site. A saddle has a negative curvature in DFT, and was followed down on both sides. No barrier was searched for between the gas, the bound state and a path's own start. A lower path, or another reaction altogether, may exist.", "warnings": "The optimiser's points go through the program's interface for dynamics, which can warn of a trajectory's energy whenever the search jumps to an unrelated structure. A real change of electronic state at a given structure shows against its single point, and is then listed as a doubt.", "states": "All of these are r²SCAN+rVV10's, unless a key names another method. An atom's number is its place in the cell, and a bonded neighbour is any atom within about 1.3 times the sum of the covalent radii, which at a saddle can be a mere contact. Energies count from the surface before the step, with any arriving gas far away. An imaginary wavenumber is from DFT's curvature along a direction that the optimiser's model gave, so its size is a lower limit. Where a molecule has no bound empty level, its LUMO is a state of its box. A d band's centre is taken from 10 eV below the Fermi level to 5 eV above. The dipole is the whole cell's, and is positive where its positive end is on top. Positions are those of the molecule and the atoms that hold it, with the vacuum along +z."}, "known_errors": ["This method's transition states missed our check against measurements: r²SCAN+rVV10 put 18 of 19, mostly of small molecules on silicon and metals, lower against the gas than experiments do, and was off by 0.38 eV on average (76% of their mean size, or 3.7 decades in a rate at 250 °C), and rev-vdW-DF2 by 0.30 eV (59%). A second check judged r²SCAN+rVV10's mean errors by pass marks that we fixed beforehand. Its measurements are mostly of small molecules, and its desorptions mostly of weakly bound ones, near 200 K. The 55 free-energy barriers to desorption from metals were 22% off, mostly too high, which passes, but is no better than guessing one value for all (rev-vdW-DF2 was 30% off, mostly too low, and misses). Without Au and Ag r²SCAN+rVV10's error is 32%, which would miss. The 31 on bare oxides and graphite were 18% off, which passes (rev-vdW-DF2 was 29% off, and misses). The 20 prefactors of desorption were 1.5 decades off, mostly too high, which only just passes, but is no better than guessing one value for all. The 16 free-energy barriers to a first reaction on metals were 26% off, mostly too low, which misses (rev-vdW-DF2 was 26% off, mostly too low, and misses). The 14 free-energy barriers to a layer's decomposition on metals were 51% off, mostly too high, which misses, and is no better than guessing one value for all (rev-vdW-DF2 was 50% off, and misses). The worst was four times too high, in a perfect layer that left its fragments no free site, and 3 more layers gave no value. The 10 chances that a precursor reacts at a collision were 4.2 decades off, too high in 8, which misses, and is no better than guessing one value for all (rev-vdW-DF2 was 4.0 decades off, too high in 8, and misses). About half of those references are our estimates from the dose that saturates a face, whereas the calculation is for its best site. The 12 chances that H₂ or CH₄ reacts at a collision with a metal were 1.6 decades off, too high in 12, which passes (rev-vdW-DF2 was 1.0 decades off, too high in 10, and passes). The 43 full layers' densities were 27% off, which misses. On metals the outcome was right for 42 of 43 molecules that react on heating, and 18 of 27 that leave whole, which misses. Another 5 of its slowest cases hadn't ended. No rate was checked for a precursor of Mo, Ru or Hf, on a native oxide, or for any precursor on a layer.", "In r²SCAN+rVV10, 39 bound states moved by 0.02 eV on average (1% of the binding), and by 0.2 eV at most. The tops of 34 fastest reactions moved by 0.11 eV (11% of the barrier): four were lower by 0.1 to 0.5 eV, and three were higher, the worst by 0.8 and 1.2 eV. Once a slower reaction's top fell by 0.5 eV, which made it the fastest. Both searches share their potentials and their rules for sites, so they can miss the same path.", "Four cases with cobalt's spin, three of them on its oxide, were repeated in VASP as r²SCAN+rVV10 single points. Of their 14 energies, 12 agree within 0.03 eV (by 1% of their mean size, on average). The other two are 0.4 and 1.1 eV higher in VASP (32% and 24%), which kept another spin in the first, and probably another electronic state in the second. Two repeats on the metal didn't finish.", "Outside the rates, energies are electronic ones, extrapolated to no smearing, with no zero-point, thermal or entropy terms and no spin–orbit coupling. They hold for this slab and coverage, and the slab's size wasn't varied for this case.", "The face is one ideal slab, without steps, defects or impurities other than any that its description names, and it carries one such molecule in each cell.", "These are calculated steps on ideal slabs, and no forecast of whether or where a film grows, even where the methods agree. A rule that we built on such steps called 22 of 50 published cases of selective deposition rightly (44%), where always saying “no selectivity” gets 25."], "binding": {"value": {"quantity": "adsorption energy, which is negative where it binds. With its sign turned it's the barrier to desorption, if none lies in the way of adsorption", "eV": {"r²SCAN+rVV10": -1.15, "optB88-vdW": -0.77, "rev-vdW-DF2": -0.79, "RPBE": 0.56}, "agreement": "The slab's 3 methods with dispersion agree on the sign, and span 0.38 eV, or 33% of r²SCAN+rVV10's value. RPBE, without dispersion, has the opposite sign to r²SCAN+rVV10."}, "relaxed_poses_above_the_lowest_in_r²SCAN+rVV10_eV": "0.00 (it reacted), 0.04 (it reacted), 0.07 (it reacted), 0.14, 0.17, 0.30. These are the relaxations' own energies, before any search for a lower magnetic state.", "held_by": "2 bonds between its Cl and the face's Si and 1 bond between its Hf and the face's Si", "shortest_distances_Å": {"its Cl to the face's Si": 2.32, "its Hf to the face's Si": 3.31}, "its_most_stretched_bond": "Hf–Cl, by 10%", "states": {"the surface alone": {"bonded_neighbours_Å": {"Co72": "Si80 2.26, Si81 2.27, Si77 2.27, Si53 2.30, Si60 2.31, Si63 2.31, Si59 2.31", "Si77": "Co69 2.26, Co68 2.27, Co72 2.27, Si56 2.60, Si60 2.61, Si59 2.61"}, "bader_charges_e": {"Co72": -1.03, "Si77": 0.41}, "work_function_eV": 5.33, "d_band_centres_from_the_fermi_level_eV": {"Co72": -1.5}, "dipole_e_Å": -0.06}, "the free molecule": {"bonded_neighbours_Å": {"Hf82": "Cl86 2.30, Cl83 2.30, Cl85 2.30, Cl84 2.30", "Cl85": "Hf82 2.30"}, "bader_charges_e": {"Hf82": 2.39, "Cl85": -0.6}, "homo_lumo_gap_eV": {"r²SCAN+rVV10": 5.88}}, "the bound molecule": {"bonded_neighbours_Å": {"Co72": "Si80 2.23, Si77 2.23, Si81 2.28, Si60 2.35, Si63 2.35, Si59 2.36, Si53 2.44", "Si77": "Co72 2.23, Co68 2.25, Co69 2.28, Cl85 2.32, Si56 2.56, Si60 2.58, Si59 2.64", "Hf82": "Cl83 2.32, Cl84 2.34, Cl86 2.52, Cl85 2.54, Si81 3.31", "Cl85": "Si77 2.32, Hf82 2.54"}, "bader_charges_e": {"Co72": -1.15, "Si77": 0.7, "Hf82": 2.23, "Cl85": -0.69, "sum over the atoms from the gas": -0.36}, "work_function_eV": 5.45, "dipole_e_Å": -0.15}}, "vibrations": {"method": "r²SCAN+rVV10, harmonic, with imaginary wavenumbers written as negative", "moving_atoms": "Cl4HfSi3", "zero_point_energy_less_the_reactants_eV": 0.03, "wavenumbers_per_cm": [372, 368, 354, 352, 326, 319, 310, 310, 302, 300, 239, 234, 218, 164, 163, 130, 108, 105, 83, 61, 54, 48, 44, 34]}, "positions_Å": "Si53 9.39 3.23 10.70; Si56 5.63 1.06 12.14; Si59 9.39 1.06 12.13; Si60 7.57 4.33 12.17; Si63 11.21 4.33 12.17; Co68 7.51 0.01 12.90; Co69 5.63 3.27 12.76; Co72 9.39 3.20 13.14; Si77 7.46 2.16 13.56; Si80 11.32 2.16 13.56; Si81 9.39 5.42 13.65; Hf82 9.40 2.86 15.74; Cl83 9.39 4.76 17.08; Cl84 9.39 0.75 16.76; Cl85 6.87 2.67 15.74; Cl86 11.92 2.68 15.75"}, "reactions": [{"sort": "scission of its Hf–Cl bond", "equation": "HfCl₄ → HfCl₃* + Cl*", "reacting_bonds": {"where_the_path's_search_began": "with only the ligand brought to a Si atom bonded to three Co and three Si", "bonds_to_break": ["Hf82–Cl85"], "pairs_that_the_search_drew_together": ["Cl85–Si77"]}, "outcome": "One saddle was found on the path.", "doubts": ["Some of these results are doubtful; see the notes after them."], "values": [{"quantity": "barrier, from the bound molecule to the highest saddle", "eV": {"r²SCAN+rVV10": 0.06, "optB88-vdW": -0.06, "rev-vdW-DF2": -0.01, "RPBE": -0.07}, "agreement": "The slab's 3 methods with dispersion disagree on the sign, and span 0.12 eV, about a value near zero. RPBE, without dispersion, has the opposite sign to r²SCAN+rVV10."}, {"quantity": "energy of the highest saddle, from the reactants apart", "eV": {"r²SCAN+rVV10": -1.09, "optB88-vdW": -0.82, "rev-vdW-DF2": -0.8, "RPBE": 0.49}, "agreement": "The slab's 3 methods with dispersion agree on the sign, and span 0.29 eV, or 27% of r²SCAN+rVV10's value. RPBE, without dispersion, has the opposite sign to r²SCAN+rVV10."}, {"quantity": "reaction energy with all the products on the surface, from the reactants apart", "eV": {"r²SCAN+rVV10": -1.26, "optB88-vdW": -0.97, "rev-vdW-DF2": -0.97, "RPBE": 0.29}, "agreement": "The slab's 3 methods with dispersion agree on the sign, and span 0.29 eV, or 23% of r²SCAN+rVV10's value. RPBE, without dispersion, has the opposite sign to r²SCAN+rVV10."}], "notes": ["In the potential, 3 of the 22 paths that were found reached the product with no saddle."], "states": [{"state": "the path's start", "is": "a minimum", "energy_eV": -1.09, "lengths_Å": {"Hf82–Cl85": 2.77, "Cl85–Si77": 2.16}, "bonded_neighbours_Å": {"Si77": "Cl85 2.16, Co72 2.24, Co69 2.28, Co68 2.31, Si56 2.57, Si59 2.59, Si60 2.60", "Hf82": "Cl86 2.34, Cl83 2.34, Cl84 2.34, Cl85 2.77, Si81 3.13, Si80 3.14", "Cl85": "Si77 2.16, Hf82 2.77"}, "bader_charges_e": {"Si77": 0.88, "Hf82": 2.24, "Cl85": -0.74, "sum over the atoms from the gas": -0.34}, "work_function_eV": 5.82, "dipole_e_Å": -0.38, "other_bonds_since_the_reactants": "Si80–Hf82 and Si81–Hf82 formed"}, {"state": "the saddle", "is": "a saddle", "energy_eV": -1.09, "lengths_Å": {"Hf82–Cl85": 2.8, "Cl85–Si77": 2.17}, "imaginary_wavenumber_per_cm": 35, "bonded_neighbours_Å": {"Si77": "Cl85 2.17, Co72 2.23, Co69 2.25, Co68 2.32, Si56 2.58, Si60 2.59, Si59 2.60", "Hf82": "Cl86 2.33, Cl83 2.34, Cl84 2.34, Cl85 2.80, Si80 3.13, Si81 3.14", "Cl85": "Si77 2.17, Hf82 2.80"}, "bader_charges_e": {"Si77": 0.87, "Hf82": 2.24, "Cl85": -0.73, "sum over the atoms from the gas": -0.33}, "work_function_eV": 5.78, "dipole_e_Å": -0.35, "other_bonds_since_the_reactants": "Si80–Hf82 and Si81–Hf82 formed"}, {"state": "the path's end", "is": "a minimum", "energy_eV": -1.26, "lengths_Å": {"Hf82–Cl85": 3.33, "Cl85–Si77": 2.21}, "bonded_neighbours_Å": {"Si77": "Co72 2.20, Co69 2.21, Co68 2.34, Cl85 2.21, Si60 2.58, Si56 2.61, Si59 2.63, Hf82 3.20", "Hf82": "Cl86 2.32, Cl83 2.32, Cl84 2.33, Si80 3.09, Si81 3.11, Si77 3.20", "Cl85": "Si77 2.21, Co68 2.36"}, "bader_charges_e": {"Si77": 0.84, "Hf82": 2.21, "Cl85": -0.67, "sum over the atoms from the gas": -0.28}, "work_function_eV": 5.6, "dipole_e_Å": -0.22, "other_bonds_since_the_reactants": "Co68–Cl85, Si77–Hf82, Si80–Hf82 and Si81–Hf82 formed"}], "positions_Å": {"the saddle": "Si56 5.63 1.09 12.15; Si59 9.40 1.12 12.18; Si60 7.54 4.36 12.15; Co68 7.52 -0.02 12.85; Co69 5.65 3.27 12.85; Co72 9.39 3.26 13.14; Si77 7.48 2.19 13.57; Si80 11.30 2.17 13.61; Si81 9.39 5.46 13.58; Hf82 9.40 3.29 15.84; Cl83 7.62 4.50 16.75; Cl84 10.38 1.47 16.95; Cl85 7.35 1.40 15.59; Cl86 11.07 4.82 16.42", "the path's end": "Co68 7.50 -0.03 13.08; Si77 7.47 2.25 13.61; Si80 11.31 2.15 13.60; Si81 9.38 5.47 13.59; Hf82 9.51 3.31 15.83; Cl83 7.47 3.95 16.74; Cl84 10.38 1.43 16.88; Cl85 7.36 0.82 15.28; Cl86 10.96 4.96 16.57"}, "notes_on_the_results": {"doubts": ["Its top has no imaginary vibration among the atoms that were moved, so it's very flat, or needs more of the face to move.", "At the path's start Hf82–Cl85 parted already. No saddle was located for that, and one may lie higher."]}}], "rates": {"about": "Rates are by transition-state theory, from each named method's energies on r²SCAN+rVV10's structures, with a value for each temperature. The spread is the range of the methods' logarithms. rev-vdW-DF2 and optB88-vdW are close kin, so their agreement shows little. Gases are ideal, with their translation, rigid rotation, symmetry number and spin. Calculated vibrations are r²SCAN+rVV10's harmonic ones, of the whole molecule and of the surface's light atoms that it engages. A small imaginary one counts as real, and any under 50 cm⁻¹ is raised to that. Estimated vibrations come from a rule of ours, which turns a gas's rigid motions into soft vibrations and is fitted to calculated ones, so their prefactors are only typical ones. On 919 calculated states, most of them outside that fit, it misses the free energy's thermal part by 12% on average (about 13-fold in a rate at 280 °C), and by far more with bulky ligands, so it's shifted to match a like calculated state where there is one. Every site is taken to cover 0.2 nm², to match the calculated one, to ignore its neighbours and to trap each molecule that strikes it while it's empty. Desorption follows from that by detailed balance. “At once” marks a constant over kT/h, about 10¹³ s⁻¹, where this theory fails and no spread is given. A reaction's rate is how fast an unreacted site is converted for good, if that were its only reaction. A product can fall back until its by-product leaves, or until a further step uses it up, which is assumed to take a second. Only the time that a site spends unreacted is counted, so a rate can exceed that step's. The rate includes the wait for a molecule, so it can't exceed the collisions, and methods that all reach that limit may still differ on the barrier. Tunnelling, other conformers and a weakly bound molecule's free gliding are left out, so the spread isn't the whole error. These are single steps on an ideal face, and not rates of growth.", "celsius": [150, 250, 350, 450], "gas_pressure_Pa": 10, "log10_collisions_with_a_site_per_second": [4.2, 4.1, 4.1, 4.0], "the_whole_molecule": {"vibrations": "calculated", "entropy_of_adsorption_J_per_mol_K_at_250_C_and_1_bar": -174, "desorption": {"log10_prefactor_per_second_at_250_C": 17.0, "arrhenius_activation_energy_eV_at_250_C": {"r²SCAN+rVV10": 1.04, "rev-vdW-DF2": 0.67, "optB88-vdW": 0.65}, "log10_rate_constant_per_second": {"r²SCAN+rVV10": [4.6, 7.0, 8.6, 9.7], "rev-vdW-DF2": [8.9, 10.5, 11.5, 12.2], "optB88-vdW": [9.2, 10.7, 11.7, 12.4], "spread": [4.6, 3.7, 3.1, 2.7]}}, "log10_share_of_sites_taken_if_it_did_not_react": {"r²SCAN+rVV10": [-0.6, -2.8, -4.5, -5.6], "rev-vdW-DF2": [-4.8, -6.4, -7.4, -8.2], "optB88-vdW": [-5.0, -6.6, -7.6, -8.3], "spread": [4.4, 3.8, 3.1, 2.7]}}, "reactions": [{"equation": "HfCl₄ → HfCl₃* + Cl*", "note": "By r²SCAN+rVV10 at 150 °C its product mostly falls back, so its rate rests on the assumed further step, and would be higher if that is quicker, as when its parts move apart on the metal or one of them desorbs.", "vibrations": "calculated and estimated", "over_its_transition_state_from_the_bound_molecule": {"log10_prefactor_per_second_at_250_C": 13.1, "arrhenius_activation_energy_eV_at_250_C": {"r²SCAN+rVV10": 0.11, "rev-vdW-DF2": 0.04}, "log10_rate_constant_per_second": {"r²SCAN+rVV10": [11.8, 12.1, 12.2, 12.4], "rev-vdW-DF2": [12.7, 12.8, 12.8, 12.9], "optB88-vdW": ["at once", "at once", "at once", "at once"]}}, "log10_reverse_rate_constant_per_second": {"r²SCAN+rVV10": [10.5, 11.0, 11.4, 11.6], "rev-vdW-DF2": [10.6, 11.0, 11.4, 11.6], "optB88-vdW": [10.8, 11.2, 11.5, 11.8], "spread": [0.3, 0.2, 0.1, 0.2]}, "log10_rate_of_first_reaching_its_product_per_site_per_second": {"r²SCAN+rVV10": [4.2, 4.1, 4.1, 4.0], "rev-vdW-DF2": [4.2, 4.1, 4.1, 4.0], "optB88-vdW": [4.2, 4.1, 4.1, 4.0], "spread": [0.0, 0.0, 0.0, 0.0]}, "log10_rate_per_site_per_second": {"r²SCAN+rVV10": [0.7, -1.8, -3.6, -4.9], "rev-vdW-DF2": [-2.6, -4.6, -6.0, -6.9], "optB88-vdW": [-2.6, -4.6, -5.9, -6.9], "spread": [3.3, 2.8, 2.4, 2.0]}}]}, "run_times": ["placing of the adsorbate's starts, by geometry alone: 3 s on 4 vCPUs (Intel Xeon).", "relaxations with a learned potential, and not DFT, 2 runs (86 atoms): 2 to 26 s each on one shared H100.", "anneals by molecular dynamics, and relaxations with a learned potential, and not DFT, 2 runs (86 atoms): 56 to 65 s each on one shared H100.", "search for poses with the learned potential PET-MAD-S 1.6.0 and D3 (86 atoms): 970 s on 16 vCPUs (AMD EPYC).", "r²SCAN+rVV10 relaxation in our DFT code, with the learned potential PET-MAD choosing the steps, 7 runs (81 to 86 atoms): 162 to 381 s each on 16 vCPUs (AMD EPYC, Intel Xeon).", "r²SCAN+rVV10 single point in our DFT code, with a search for lower electronic states, 5 runs (81 to 86 atoms): 658 to 1,246 s each on 16 vCPUs (Intel Xeon).", "r²SCAN+rVV10 relaxation of a molecule in our DFT code, with the learned potential PET-MAD choosing the steps (5 atoms): 25 s on 8 vCPUs (AMD EPYC).", "r²SCAN+rVV10 single point of a molecule in our DFT code, with a search for lower electronic states (5 atoms): 30 s on 8 vCPUs (AMD EPYC).", "search for the step's paths with the learned potential PET-MAD and D3(BJ) (86 atoms): 4,040 s on 16 vCPUs (AMD EPYC).", "r²SCAN+rVV10 search for saddles and their ends in our DFT code, with the learned potential PET-MAD choosing the steps (86 atoms): 8,446 s on 32 vCPUs (Intel Xeon).", "rev-vdW-DF2 single point of a molecule in our DFT code, with a search for lower electronic states (5 atoms): 24 s on 8 vCPUs (AMD EPYC).", "optB88-vdW single point of a molecule in our DFT code, with a search for lower electronic states (5 atoms): 24 s on 8 vCPUs (AMD EPYC).", "RPBE single point of a molecule in our DFT code, with a search for lower electronic states (5 atoms): 12 s on 8 vCPUs (AMD EPYC).", "rev-vdW-DF2 single point in our DFT code, with a search for lower electronic states, 2 runs (81 to 86 atoms): 197 to 567 s each on 16 vCPUs (AMD EPYC).", "optB88-vdW single point in our DFT code, with a search for lower electronic states, 2 runs (81 to 86 atoms): 360 to 642 s each on 16 vCPUs (AMD EPYC, Intel Xeon).", "RPBE single point in our DFT code, with a search for lower electronic states, 2 runs (81 to 86 atoms): 327 to 425 s each on 16 vCPUs (AMD EPYC).", "rev-vdW-DF2 single points on 3 structures in our DFT code, with a search for lower electronic states (86 atoms): 722 s on 16 vCPUs (AMD EPYC).", "optB88-vdW single points on 3 structures in our DFT code, with a search for lower electronic states (86 atoms): 2,006 s on 16 vCPUs (Intel Xeon).", "RPBE single points on 3 structures in our DFT code, with a search for lower electronic states (86 atoms): 1,875 s on 16 vCPUs (Intel Xeon).", "r²SCAN+rVV10 force constants by finite differences in our DFT code, 5 runs (81 to 86 atoms): 1,072 to 4,058 s each on 16 vCPUs (AMD EPYC, Intel Xeon).", "r²SCAN+rVV10 force constants by finite differences in our DFT code (5 atoms): 136 s on 8 vCPUs (Intel Xeon)."]}